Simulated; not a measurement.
{"property": "core-level binding energies and their shifts (XPS)", "surface": "bare Cu₂O(111)", "species": "AlMe2(OiPr) (isopropoxodimethylaluminium), after a reaction on the surface. It is split into C4H10AlO (bonded to the surface's Cu and O) and CH3 (bonded to the surface's O). Within the adsorbate 1 Al–C bond opened. Within the slab 4 Cu–O bonds opened and 2 Cu–O bonds formed.", "structure_from": "r²SCAN+rVV10 in our DFT code relaxed it, after a search with a learned potential. That search was for the whole adsorbate and met this product on the way, so other products may lie lower, and the barrier to it wasn't calculated. In that functional it lies at -3.72 eV from the clean slab and the free adsorbate.", "series": ["Core levels of the products of the adsorption of compounds of Al on bare Cu₂O(111), changing the ligands", "Core levels of the products of the adsorption of AlMe2(OiPr) on bare oxides, changing the oxide"], "slab": "The slab was cut from the bulk crystal, with 4 trilayers, of which the lowest 2 are held. Its back is bare and relaxed. Here its cell has 33 O, 64 Cu, Al, 5 C and 13 H in all, on 1.24 nm², which makes 0.81 of the added species per nm². This is the stoichiometric face, whose singly bonded Cu have sunk sideways, 1.6 Å from their sites, and move easily. A face without them may be more stable, and wasn't tried. The clean face is metastable, as a rearranged form of a slab of 96 atoms lies about 0.1 eV lower in r²SCAN+rVV10.", "definition": "A binding energy is the energy that takes one electron out of that atom's core shell, with the other electrons relaxed and the nuclei held, as in the main line of an X-ray photoelectron spectrum (XPS). It counts from the clean face's vacuum level, with the substrate's own lines held where they are on the clean face, as spectra are aligned in practice. A measured spectrum counts from the sample's Fermi level, and so lies several eV lower, so it's the distances between the lines here, the substrate's included, that compare with one. A shift is this line less the other, so that a positive one is a higher binding energy. Its initial-state part is the change in the depth of the shell's Kohn–Sham level without a hole, and its final-state part is the rest, which is negative where the hole is better screened. Satellites, multiplets and vibrations are left out.", "method": "Plane-wave PAW DFT in VASP 6.6.1, in r²SCAN, HSE06 and PBEsol, all on that one structure, with a cutoff of 450 eV, real-space projectors, Gaussian smearing of 0.05 eV, the Γ point, and the Coulomb kernel cut off across the vacuum. The PAW files are O, Cu, Al_GW, C and H. Each energy is the difference of two self-consistent total energies, with and without the hole (ΔSCF). The hole is spherical and has no spin, and the rest of the core is frozen. The runs have no spin. The electron leaves the slab. Our own classical correction turns the thin slab, with a hole in every cell, into a thick solid with one hole. It treats the hole as a charge in a layered dielectric (after Komsa and Pasquarello, Phys. Rev. Lett. 110, 095505, 2013), whose permittivity is the slab's own answer to a field in r²SCAN. With a hole the bands' fillings are held, with few or no empty bands, so VASP's warnings of too few bands and of their order are expected. The energy is minimised until a step gains under 3 meV, or for at most 16 steps (twice, if those still gain over 30), in PBEsol from the ground state's orbitals, and then in each other functional from the last one's. That aims at the state which grows out of the ground state, though where the hole pulls an empty level down, electrons can drift into it. Charges are Bader's, from critic2, and count the hole's own. They're only a rough guide to a shift, since a hole makes its atom's basin swell, and the border between two atoms of one element moves easily. So a species' gain of Bader electrons overstates what the hole draws from the slab, most of all where its atom is bonded to the surface. A bond here is a distance within about 0.4 Å of the sum of two covalent radii. For H that is 0.3 Å, so a line's fragment may be named without an H that bridges to the surface.", "scale": "The calculation gives only differences, so each functional is made to match one measured line of each element, which no shift depends on: Al 2p3/2 at 72.7 eV from the Fermi level in aluminium (as given by Preobrajenski et al., 2021), with HSE06 made to match r²SCAN on AlCl3 gas instead; C 1s at 290.84 eV in CH4 gas (as given by Wang and Chong, 2025); O 1s at 539.9 eV in H2O gas (as given by Ozaki et al., 2016); Cu 2p3/2 at 932.7 eV from the Fermi level in copper (as given by the X-Ray Data Booklet), with HSE06 made to match r²SCAN on Cu(hfac)(vtms) gas instead. ", "known_errors": "Our lab check was on OH, water and small molecules on oxides, half of them on TiO₂. r²SCAN missed 14 measured shifts between two lines of one element in one sample by 0.30 eV on average, or 11% of their mean size (HSE06 by 0.31 eV and PBEsol by 0.29 eV), and by 1.1 at most, and had the right sign in 14 of the 14 of 0.2 eV or more. It missed 4 distances between lines of unlike elements by 0.34 eV on average, or 0.16% (HSE06 by 0.26 eV and PBEsol by 0.53 eV), and by 0.5 at most. That met our own marks. It had no case like this one, with such a species on this sort of substrate, so these values' errors may be larger. A transition metal's own line in a compound is less sure: r²SCAN missed 6 measured shifts of Ti, Cr, Fe and Co between gases by 0.45 eV on average, or 18% (HSE06 by 0.30 eV). The scale of Al and Cu is set in a metallic crystal, and carries over to other materials less well. On such scales r²SCAN's binding energies of gases were off from measurements by -0.1 to +0.1 eV for Sn, -1.2 to -0.3 eV for Ti, -1.1 to -0.3 eV for Cr, +0.3 to +0.4 eV for Fe and +0.2 to +0.9 eV for Co (at most 0.3%), and no other element was tested. A distance between such a line and another element's has that error too, and shifts between like compounds should be surer. On the molecules by which we chose the PAW files, r²SCAN's shifts differed on average from those of all-electron PySCF, whose whole core relaxes, by 0.15 eV for Al (6%; 6 molecules; 0.09 eV in the final-state part alone), 0.05 eV for C (1%; 10 molecules; 0.03 eV in the final-state part alone), 0.03 eV for O (2%; 8 molecules; 0.05 eV in the final-state part alone) and 0.09 eV for Cu (16%; 3 molecules; 0.10 eV in the final-state part alone). In tests on a few insulators and semiconductors, a line moved by 0.03 eV on average and 0.16 at most with the holes twice as far apart, at the same coverage (21 holes, in PBEsol); by 0.03 eV on average and 0.10 at most with a thicker slab (9 holes, in PBEsol); by 0.01 eV on average and 0.08 at most with a finer k-mesh (15 holes, in PBEsol); by 0.03 eV on average and 0.13 at most with a cutoff of 600 eV and exact projectors (9 holes, in r²SCAN). Between our thin slabs of one compound, the distance of the substrate's own lines from each other varies by up to about 0.4 eV (0.7 in SrTiO₃). No shift of a surface species from a free molecule was checked against measurements, and such a one also has the error of the face's vacuum level. The lines are for this coverage, and include the field of the species in the other cells. In three PBEsol tests outside metals, a quarter of the coverage moved a line by 0.14 to 0.37 eV, or 14 to 27% of the species' change to the vacuum level. A line also depends on its structure: bonds 0.02 Å shorter moved one molecule's Hf 4f by 0.22 eV.", "doubts_on_the_structure": ["Its slab is in a rearranged form, 0.1 eV below that of the clean face whose lines are given here, and its energy counts from that lower one."], "not_calculated": "The lines of 2 further sorts of atom in or beside the species.", "substrate": {"about": "Its own lines are of a hole on one atom near the clean slab's middle, which is only 4 Å under its outermost atoms, moved by their initial-state shifts to the mean of that element's atoms there.", "binding_energy_eV": {"Cu 2p3/2": {"r²SCAN": 937.39, "HSE06": 937.46, "PBEsol": 937.4}, "O 1s": {"r²SCAN": 535.73, "HSE06": 535.67, "PBEsol": 536.01}}, "standard_deviation_of_those_atoms'_levels_in_r²SCAN_eV": {"Cu": 0.1, "O": 0.0}, "electronic_permittivity_in_the_slab's_middle_in_r²SCAN": 9.8, "change_of_the_vacuum_level_from_the_clean_face's_in_r²SCAN_eV": -0.77}, "lines": [{"line": "Al 2p3/2", "atom": "Al1", "which_is": "Al in C4H10AlO, bonded to O and C, and to 2 O of the surface", "atoms_like_it_with_itself": 1, "bond_lengths_ang": {"O": [1.74], "C": [1.95], "surface O": [1.81, 1.82]}, "height_over_the_clean_face's_outermost_heavy_atom_ang": 1.3, "binding_energy_eV": {"r²SCAN": 78.46, "HSE06": 78.42, "PBEsol": 78.34}, "shifts": [{"from": "free AlMe2(OiPr)'s Al bonded to O and 2 C", "eV": {"r²SCAN": -0.97, "HSE06": -1.01, "PBEsol": -1.03}, "initial-state_part_in_r²SCAN_eV": 0.57, "final-state_part_in_r²SCAN_eV": -1.54}], "in_r²SCAN": {"bader_charge_without_and_with_the_hole_e": [2.41, 2.74], "species'_gain_of_bader_electrons_with_the_hole": 0.24, "correction_for_the_hole's_images_already_included_eV": 2.6}}, {"line": "C 1s", "atom": "C2", "which_is": "C in C4H10AlO, bonded to 3 H and C, and to Cu of the surface", "atoms_like_it_with_itself": 1, "bond_lengths_ang": {"H": [1.09, 1.12, 1.12], "C": [1.54], "surface Cu": [2.2]}, "height_over_the_clean_face's_outermost_heavy_atom_ang": 1.6, "binding_energy_eV": {"r²SCAN": 290.33, "HSE06": 290.52, "PBEsol": 290.28}, "shifts": [{"from": "free AlMe2(OiPr)'s C bonded to 3 H and C", "eV": {"r²SCAN": 0.04, "HSE06": 0.22, "PBEsol": -0.04}, "initial-state_part_in_r²SCAN_eV": 2.23, "final-state_part_in_r²SCAN_eV": -2.19}], "in_r²SCAN": {"bader_charge_without_and_with_the_hole_e": [-0.11, -1.14], "species'_gain_of_bader_electrons_with_the_hole": 0.24, "correction_for_the_hole's_images_already_included_eV": 2.58}}, {"line": "O 1s", "atom": "O3", "which_is": "O in C4H10AlO, bonded to C and Al", "atoms_like_it_with_itself": 1, "bond_lengths_ang": {"C": [1.39], "Al": [1.74]}, "height_over_the_clean_face's_outermost_heavy_atom_ang": 1.8, "binding_energy_eV": {"r²SCAN": 536.15, "HSE06": 536.11, "PBEsol": 536.21}, "shifts": [{"from": "the substrate's own line", "eV": {"r²SCAN": 0.41, "HSE06": 0.44, "PBEsol": 0.2}, "initial-state_part_in_r²SCAN_eV": -1.44, "final-state_part_in_r²SCAN_eV": 1.85}, {"from": "free AlMe2(OiPr)'s O bonded to C and Al", "eV": {"r²SCAN": -0.65, "HSE06": -0.64, "PBEsol": -0.71}, "initial-state_part_in_r²SCAN_eV": 0.76, "final-state_part_in_r²SCAN_eV": -1.41}], "in_r²SCAN": {"bader_charge_without_and_with_the_hole_e": [-1.4, -0.79], "species'_gain_of_bader_electrons_with_the_hole": 0.15, "correction_for_the_hole's_images_already_included_eV": 2.71}}, {"line": "C 1s", "atom": "C4", "which_is": "C in CH3, bonded to 3 H, and to O of the surface", "atoms_like_it_with_itself": 1, "bond_lengths_ang": {"H": [1.09, 1.09, 1.09], "surface O": [1.43]}, "height_over_the_clean_face's_outermost_heavy_atom_ang": 2.1, "doubt": "Its energy was slow to settle, probably as electrons drifted into a level that the hole pulls down. So every functional's value may include some or all of that transfer, and a measured line may be split, or lie higher. ", "binding_energy_eV": {"r²SCAN": 291.41, "HSE06": 291.47, "PBEsol": 291.33}, "shifts": [{"from": "free AlMe2(OiPr)'s C bonded to 3 H and Al", "eV": {"r²SCAN": 1.84, "HSE06": 1.85, "PBEsol": 1.65}, "initial-state_part_in_r²SCAN_eV": 2.96, "final-state_part_in_r²SCAN_eV": -1.12}], "in_r²SCAN": {"bader_charge_without_and_with_the_hole_e": [0.46, -0.6], "species'_gain_of_bader_electrons_with_the_hole": 0.61, "correction_for_the_hole's_images_already_included_eV": 2.71}}, {"line": "C 1s", "atom": "C5", "which_is": "C in C4H10AlO, bonded to 3 H and Al", "atoms_like_it_with_itself": 1, "bond_lengths_ang": {"H": [1.09, 1.09, 1.1], "Al": [1.95]}, "height_over_the_clean_face's_outermost_heavy_atom_ang": 2.3, "binding_energy_eV": {"r²SCAN": 288.52, "HSE06": 288.62, "PBEsol": 288.58}, "shifts": [{"from": "free AlMe2(OiPr)'s C bonded to 3 H and Al", "eV": {"r²SCAN": -1.05, "HSE06": -1.0, "PBEsol": -1.09}, "initial-state_part_in_r²SCAN_eV": 0.36, "final-state_part_in_r²SCAN_eV": -1.41}], "in_r²SCAN": {"bader_charge_without_and_with_the_hole_e": [-0.7, -1.38], "species'_gain_of_bader_electrons_with_the_hole": 0.11, "correction_for_the_hole's_images_already_included_eV": 2.8}}, {"line": "C 1s", "atom": "C6", "which_is": "C in C4H10AlO, bonded to H, O and 2 C", "atoms_like_it_with_itself": 1, "bond_lengths_ang": {"H": [1.1], "O": [1.39], "C": [1.52, 1.54]}, "height_over_the_clean_face's_outermost_heavy_atom_ang": 2.5, "binding_energy_eV": {"r²SCAN": 291.82, "HSE06": 291.92, "PBEsol": 291.79}, "shifts": [{"from": "free AlMe2(OiPr)'s C bonded to H, O and 2 C", "eV": {"r²SCAN": -0.08, "HSE06": -0.02, "PBEsol": -0.15}, "initial-state_part_in_r²SCAN_eV": 1.33, "final-state_part_in_r²SCAN_eV": -1.41}], "in_r²SCAN": {"bader_charge_without_and_with_the_hole_e": [0.69, -0.46], "species'_gain_of_bader_electrons_with_the_hole": 0.18, "correction_for_the_hole's_images_already_included_eV": 2.82}}, {"line": "C 1s", "atom": "C7", "which_is": "C in C4H10AlO, bonded to 3 H and C", "atoms_like_it_with_itself": 1, "bond_lengths_ang": {"H": [1.09, 1.09, 1.1], "C": [1.52]}, "height_over_the_clean_face's_outermost_heavy_atom_ang": 3.2, "binding_energy_eV": {"r²SCAN": 290.12, "HSE06": 290.19, "PBEsol": 290.09}, "shifts": [{"from": "free AlMe2(OiPr)'s C bonded to 3 H and C", "eV": {"r²SCAN": -0.17, "HSE06": -0.11, "PBEsol": -0.23}, "initial-state_part_in_r²SCAN_eV": 1.12, "final-state_part_in_r²SCAN_eV": -1.29}], "in_r²SCAN": {"bader_charge_without_and_with_the_hole_e": [0.05, -1.1], "species'_gain_of_bader_electrons_with_the_hole": 0.15, "correction_for_the_hole's_images_already_included_eV": 2.96}}, {"line": "Cu 2p3/2", "atom": "Cu8", "which_is": "surface Cu bonded to 2 H and O, and to C of the species", "atoms_like_it_with_itself": 1, "bond_lengths_ang": {"H": [1.85, 1.88], "O": [1.86], "species C": [2.2]}, "height_over_the_clean_face's_outermost_heavy_atom_ang": -0.6, "binding_energy_eV": {"r²SCAN": 938.02, "HSE06": 938.22, "PBEsol": 937.99}, "shifts": [{"from": "the substrate's own line", "eV": {"r²SCAN": 0.63, "HSE06": 0.76, "PBEsol": 0.59}, "initial-state_part_in_r²SCAN_eV": 0.07, "final-state_part_in_r²SCAN_eV": 0.56}], "in_r²SCAN": {"bader_charge_without_and_with_the_hole_e": [0.54, 1.08], "correction_for_the_hole's_images_already_included_eV": 2.28}}, {"line": "O 1s", "atom": "O9", "which_is": "surface O bonded to Cu, and to C and Al of the species", "atoms_like_it_with_itself": 1, "bond_lengths_ang": {"Cu": [1.87], "species C": [1.43], "species Al": [1.82]}, "height_over_the_clean_face's_outermost_heavy_atom_ang": 1.1, "binding_energy_eV": {"r²SCAN": 537.1, "HSE06": 537.07, "PBEsol": 537.21}, "shifts": [{"from": "the substrate's own line", "eV": {"r²SCAN": 1.37, "HSE06": 1.4, "PBEsol": 1.2}, "initial-state_part_in_r²SCAN_eV": -0.23, "final-state_part_in_r²SCAN_eV": 1.6}], "in_r²SCAN": {"bader_charge_without_and_with_the_hole_e": [-1.3, -0.78], "correction_for_the_hole's_images_already_included_eV": 2.56}}, {"line": "O 1s", "atom": "O10", "which_is": "surface O bonded to 3 Cu, and to Al of the species", "atoms_like_it_with_itself": 1, "bond_lengths_ang": {"Cu": [1.86, 1.93, 1.98], "species Al": [1.81]}, "height_over_the_clean_face's_outermost_heavy_atom_ang": -0.4, "binding_energy_eV": {"r²SCAN": 535.85, "HSE06": 535.8, "PBEsol": 536.06}, "shifts": [{"from": "the substrate's own line", "eV": {"r²SCAN": 0.12, "HSE06": 0.13, "PBEsol": 0.05}, "initial-state_part_in_r²SCAN_eV": -0.32, "final-state_part_in_r²SCAN_eV": 0.44}], "in_r²SCAN": {"bader_charge_without_and_with_the_hole_e": [-1.31, -0.85], "correction_for_the_hole's_images_already_included_eV": 2.32}}, {"line": "Cu 2p3/2", "atom": "Cu11", "which_is": "surface Cu bonded to O", "atoms_like_it_with_itself": 1, "bond_lengths_ang": {"O": [1.98]}, "height_over_the_clean_face's_outermost_heavy_atom_ang": -1.2, "binding_energy_eV": {"r²SCAN": 937.47, "HSE06": 937.61, "PBEsol": 937.44}, "shifts": [{"from": "the substrate's own line", "eV": {"r²SCAN": 0.07, "HSE06": 0.14, "PBEsol": 0.04}, "initial-state_part_in_r²SCAN_eV": -0.29, "final-state_part_in_r²SCAN_eV": 0.36}], "in_r²SCAN": {"bader_charge_without_and_with_the_hole_e": [0.26, 0.77], "correction_for_the_hole's_images_already_included_eV": 2.21}}, {"line": "Cu 2p3/2", "atom": "Cu12", "which_is": "surface Cu bonded to O", "atoms_like_it_with_itself": 3, "bond_lengths_ang": {"O": [1.88]}, "height_over_the_clean_face's_outermost_heavy_atom_ang": -2.9, "binding_energy_eV": {"r²SCAN": 937.58, "HSE06": 937.69, "PBEsol": 937.56}, "shifts": [{"from": "the substrate's own line", "eV": {"r²SCAN": 0.19, "HSE06": 0.22, "PBEsol": 0.16}, "initial-state_part_in_r²SCAN_eV": 0.19, "final-state_part_in_r²SCAN_eV": 0.0}], "in_r²SCAN": {"bader_charge_without_and_with_the_hole_e": [0.25, 0.77], "range_of_the_like_atoms'_initial-state_shifts_from_this_one_eV": [-0.06, 0.14], "correction_for_the_hole's_images_already_included_eV": 2.17}}], "agreement_of_the_functionals": {"shifts_whose_sign_they_agree_on": 9, "shifts_whose_sign_they_disagree_on": 0, "other_shifts_within_0.1_eV_of_zero_in_one_or_more": 4, "their_mean_span": "0.14 eV, or 24% of the shifts' mean size"}, "clean_face's_top_atoms'_binding_energies_in_r²SCAN_eV": ["O bonded to 3 Cu, 0.0 Å deep: 535.11", "Cu bonded to 2 O, 0.7 Å deep: 937.66", "O bonded to 4 Cu, 1.1 Å deep: 536.13", "Cu bonded to O, 1.2 Å deep: 937.54", "O bonded to 4 Cu, 2.5 Å deep: 535.58"], "structure": {"about": "In Å, with z along the outward normal. The atoms with lines are numbered, and the rest of the species and the slab's nearest atoms follow.", "cell_ang": [[11.965, 0.0, 0.0], [-5.982, 10.362, 0.0], [0.0, 0.0, 23.0]], "atoms": ["Al1 0.00 0.00 0.00", "C2 3.25 2.17 0.26", "O3 1.62 0.43 0.47", "C4 -0.25 -2.76 0.77", "C5 -1.56 0.59 1.02", "C6 2.29 1.41 1.19", "C7 1.35 2.40 1.87", "Cu8 3.41 2.17 -1.93", "O9 -0.02 -1.80 -0.26", "O10 -0.06 0.49 -1.74", "Cu11 -1.68 -0.36 -2.48", "Cu12 -2.93 -1.28 -4.23", "H -1.51 0.34 2.08", "H -2.48 0.13 0.62", "H -1.71 1.67 0.96", "H -0.34 -2.26 1.73", "H 0.59 -3.46 0.81", "H -1.17 -3.31 0.56", "H 1.90 3.15 2.43", "H 0.68 1.88 2.56", "H 0.73 2.91 1.13", "H 2.91 0.93 1.96", "H 3.87 1.42 -0.28", "H 2.63 2.84 -0.39", "H 3.94 2.83 0.79", "O 3.25 2.50 -3.76", "Cu 0.21 2.27 -2.21", "Cu 0.01 -2.37 -2.04", "O -2.65 -0.92 -6.06", "Cu 1.72 -0.04 -2.30", "Cu -2.81 -2.66 -2.31", "Cu -4.20 -0.74 -2.29", "Cu -4.28 -3.50 -4.58", "O -2.77 -4.24 -1.32", "Cu -3.56 1.55 -2.31", "Cu 5.18 0.04 -2.18", "Cu 6.16 2.47 -2.11", "Cu -1.32 -3.54 -4.46", "Cu -4.16 -1.80 -6.69", "Cu -5.69 -0.83 -4.55", "Cu -1.23 1.64 -4.43", "Cu 0.23 -0.96 -4.51", "Cu 4.80 1.72 -4.44", "O 3.48 -0.72 -2.38", "Cu -4.18 -5.16 -1.95", "Cu 1.74 1.62 -4.43", "Cu -1.17 -1.81 -6.74", "Cu -1.37 -5.10 -2.05", "O -5.85 -2.61 -4.07"]}, "run_times": ["the ground state of a slab in VASP, in PBEsol and then r²SCAN and then HSE06, with its answer to a field (116 atoms): 3,398 s on 16 vCPUs (AMD EPYC).", "a core hole of a slab in VASP, in PBEsol and then r²SCAN and then HSE06, 12 runs (116 atoms): 1,991 to 2,576 s each on 16 vCPUs (AMD EPYC, Intel Xeon)."]}